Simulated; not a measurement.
{"formula": "KTlMn2Br6", "space_group": "C2/c", "property": "altermagnetism and spin splitting", "method": {"name": "r²SCAN+U+rVV10 (U = 1.7 eV on Mn)", "program": "dft", "known_error": "Its classing of a given order agreed with a second analysis for all 137 antiferromagnets in our tests, so it is as sure as the calculated order and structure."}, "notes": ["The values leave out spin–orbit coupling.", "The remaining notes are on the crystal's structure and ground state.", "In our tests on five chlorides and bromides, the gap in r²SCAN with a U was up to 1.5 eV too narrow.", "With spin–orbit coupling a gap in r²SCAN+U+rVV10 is usually too narrow, so it needn't be nearer the real one than the gap without.", "r²SCAN+U+rVV10 can choose the wrong magnetic order, or give one to a crystal that really has none."], "caution": "The crystal's structure or ground state is in some doubt; see the notes after the results.", "structure": {"cell": {"a": 14.953, "b": 11.758, "c": 7.732, "beta": 104.34}, "sites": [["K", "4e", 0, 0.1736, 0.25], ["Tl", "4e", 0, 0.5445, 0.25], ["Mn", "8f", 0.2024, 0.1095, 0.7347], ["Br", "8f", 0.1338, 0.3608, 0.1122], ["Br", "8f", 0.1374, 0.2923, 0.6014], ["Br", "8f", 0.1299, 0.0365, -0.0121]], "relaxed_in": "r²SCAN+U+rVV10 (U = 1.7 eV on Mn)", "starting_structure": "a calculated one from the Alexandria database"}, "values": {"is_altermagnet": false, "largest_spin_moment_within_a_sphere_μB": 4.4, "best_other_order_less_best_altermagnet_meV_per_magnetic_atom": -0.5}, "ground_state": {"method": "r²SCAN+U+rVV10", "program": "dft", "energy_above_hull_meV_per_atom": 91, "magnetic_order": "antiferromagnetic"}, "notes_on_the_results": {"notes": ["In the calculated order, spins are opposed in all of the Mn–Mn pairs at 4.65 Å and in all at 5.18 Å. The real crystal's pattern can be another.", "It isn't an altermagnet, since a translation takes one spin's atoms to the other's, which makes the two spins' bands the same at every k-point. Of the orders that were searched, the best altermagnet lies 0.5 meV per Mn higher. That compares the best order of each sort on the structure and k-points of the search's rougher runs, and so leaves out what each gains by relaxing.", "The remaining notes are on the crystal's structure and ground state.", "The crystal's relaxation moved far from the starting structure.", "The ground state's band edges weren't searched for again with spin–orbit coupling, so its gap with that may be too wide."]}}